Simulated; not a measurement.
{"conductor": "TaSi2 (C40)", "space_group": "P6_222 (180)", "shape": "a free-standing (0001) film", "atoms_in_the_bare_cut's_repeat": "Ta3Si6", "nominal_thickness_nm_at_r²SCAN's_lattice": 0.66, "series": ["The (0001) films of TaSi2 (C40)", "Conductors' bare films of about 0.7 nm in thickness"], "about": "The ballistic conductance counts the channels that are open along the current, with the atoms at rest. It's the most that this perfect periodic structure could pass, with ideal contacts, and isn't a resistivity: a real line conducts far less once it's longer than a mean free path, and roughness can scatter its surface's states most.", "method": "Plane-wave PAW DFT in VASP, in r²SCAN, PBEsol, RPBE and PBEsol+SOC, at 450 eV, with the datasets Si and Ta_pv, about 15 Å of vacuum and no dipole correction. The structure is r²SCAN's, and in PBEsol and RPBE it's scaled evenly to that method's own bulk volume, without being relaxed again. PBEsol+SOC adds spin–orbit coupling to PBEsol's converged potential, without further self-consistency. The self-consistent run, which gives the work function, has a Gaussian smearing of 0.06 eV, and k-points that span 60 Å or more. In its fixed potential we took the bands and their slopes at 1311 k-points in r²SCAN, on a mesh that is 3 times as fine near the Fermi level. Our own script then continued each level linearly across its cell of that mesh, found the chemical potential at 300 K, and averaged the number of open channels over the electrons' energies. The bulk's values are calculated likewise, along the same direction. The nominal thickness is that of a layer that holds the conductor's atoms at the bulk's mean volume for an atom. The excess energy is at 0 K, over as much of the bulk crystal as its atoms make. 1 fΩ m² is 10⁻¹⁵ Ω m², and one quantum is 77.5 µS.", "structure_found_by": "It's a flat cut through the crystal. It keeps r²SCAN's bulk lattice along its plane, in the shortest repeat. PBEsol relaxed all its atoms, both as cut and from a shaken start with no symmetry. The shaken one ended no lower, to within 5 meV, so r²SCAN then relaxed the other. Longer repeats and other packings weren't searched, so it needn't be the lowest form, and a real film might reconstruct or break up. r²SCAN's relaxation has 0.1 eV of smearing, and k-points that span 40 Å or more. With those it also tried a start with parallel moments and one with mixed signs. No moment of 0.1 μB stayed that lowers the cell by 3 meV, so the final runs start with no spin.", "tests": "Our sums gave free electrons' exact conductance within 1% in one, two and three dimensions, but they can miscount at a node or a small gap, usually upwards, unless the mesh there is very fine. Several metals' bulk conductances are within about 1% of those that a second code, our DFT code, gave by another method, and CoSi's and CuAl2's within 3%. A finer mesh moved most tested bulks' by at most about 1%. In seven films, of Cu, Ru, Mo, NiAl, MoP, CoSi and NbAs, a cutoff of 600 eV, 5 Å more vacuum, denser k-points or a finer mesh for the bands moved r²SCAN's conductance by at most 1.1%, its excess energy by 0.4% and its work function by 0.03 eV (0.7%). ", "lab_check": "The conductance hasn't been checked against measurements. The work functions missed our check, on 24 clean faces of ten elements, in films of 1.5 nm or more, against Derry, Kern and Worth's recommended values (as arXiv:1902.07811 quotes them). On average r²SCAN's were 0.28 eV (5.9%) off, PBEsol's 0.20 eV (4.2%) and RPBE's 0.41 eV (8.7%), mostly too low, where our mark was 5%. Their changes between faces were 38 to 43% off, against a mark of 35%, though about 89% had the right sign.", "results": {"r²SCAN": {"ballistic_conductance_along": {"[11-20]": {"in_quanta_of_2e2_over_h_per_nm_of_width": 6.46, "per_area_of_the_cross_section_per_fOhm_m2": 0.763, "the_bulk's_per_fOhm_m2": 0.373, "over_the_bulk's": 2.04, "quanta_with_the_chemical_potential_shifted_by_eV": {"-0.2": 7.19, "-0.1": 7.25, "+0.1": 5.43, "+0.2": 5.14}, "conductivity_over_the_bulk's_if_all_states_had_one_lifetime": 1.82}, "[10-10]": {"in_quanta_of_2e2_over_h_per_nm_of_width": 6.37, "per_area_of_the_cross_section_per_fOhm_m2": 0.752, "the_bulk's_per_fOhm_m2": 0.355, "over_the_bulk's": 2.12, "quanta_with_the_chemical_potential_shifted_by_eV": {"-0.2": 6.62, "-0.1": 6.75, "+0.1": 5.54, "+0.2": 5.33}, "conductivity_over_the_bulk's_if_all_states_had_one_lifetime": 1.8}}, "density_of_states_at_the_chemical_potential_per_eV_and_atom_of_the_conductor": 0.956, "the_bulk's_density_of_states": 0.301, "work_function_eV": 4.21, "excess_energy_eV_per_atom": 0.682, "excess_energy_per_nominal_surface_J_m2": 2.48}, "PBEsol": {"lengths_scaled_by": 0.9975, "ballistic_conductance_along": {"[11-20]": {"in_quanta_of_2e2_over_h_per_nm_of_width": 6.51, "per_area_of_the_cross_section_per_fOhm_m2": 0.772, "the_bulk's_per_fOhm_m2": 0.374, "over_the_bulk's": 2.06, "quanta_with_the_chemical_potential_shifted_by_eV": {"-0.2": 7.34, "-0.1": 7.45, "+0.1": 5.63, "+0.2": 5.43}, "conductivity_over_the_bulk's_if_all_states_had_one_lifetime": 1.91}, "[10-10]": {"in_quanta_of_2e2_over_h_per_nm_of_width": 6.5, "per_area_of_the_cross_section_per_fOhm_m2": 0.77, "the_bulk's_per_fOhm_m2": 0.359, "over_the_bulk's": 2.14, "quanta_with_the_chemical_potential_shifted_by_eV": {"-0.2": 6.88, "-0.1": 7.02, "+0.1": 5.7, "+0.2": 5.6}, "conductivity_over_the_bulk's_if_all_states_had_one_lifetime": 1.93}}, "density_of_states_at_the_chemical_potential_per_eV_and_atom_of_the_conductor": 0.948, "the_bulk's_density_of_states": 0.326, "work_function_eV": 4.28, "excess_energy_eV_per_atom": 0.709, "excess_energy_per_nominal_surface_J_m2": 2.59}, "RPBE": {"lengths_scaled_by": 1.0097, "ballistic_conductance_along": {"[11-20]": {"in_quanta_of_2e2_over_h_per_nm_of_width": 6.51, "per_area_of_the_cross_section_per_fOhm_m2": 0.762, "the_bulk's_per_fOhm_m2": 0.37, "over_the_bulk's": 2.06, "quanta_with_the_chemical_potential_shifted_by_eV": {"-0.2": 6.81, "-0.1": 7.03, "+0.1": 5.46, "+0.2": 5.14}, "conductivity_over_the_bulk's_if_all_states_had_one_lifetime": 1.74}, "[10-10]": {"in_quanta_of_2e2_over_h_per_nm_of_width": 6.49, "per_area_of_the_cross_section_per_fOhm_m2": 0.76, "the_bulk's_per_fOhm_m2": 0.353, "over_the_bulk's": 2.15, "quanta_with_the_chemical_potential_shifted_by_eV": {"-0.2": 6.41, "-0.1": 6.64, "+0.1": 5.53, "+0.2": 5.31}, "conductivity_over_the_bulk's_if_all_states_had_one_lifetime": 1.74}}, "density_of_states_at_the_chemical_potential_per_eV_and_atom_of_the_conductor": 1.11, "the_bulk's_density_of_states": 0.338, "work_function_eV": 4.1, "excess_energy_eV_per_atom": 0.611, "excess_energy_per_nominal_surface_J_m2": 2.18}, "PBEsol+SOC": {"lengths_scaled_by": 0.9975, "ballistic_conductance_along": {"[11-20]": {"in_quanta_of_2e2_over_h_per_nm_of_width": 5.75, "per_area_of_the_cross_section_per_fOhm_m2": 0.681, "the_bulk's_per_fOhm_m2": 0.372, "over_the_bulk's": 1.83, "quanta_with_the_chemical_potential_shifted_by_eV": {"-0.2": 5.91, "-0.1": 6.2, "+0.1": 5.25, "+0.2": 5.05}, "conductivity_over_the_bulk's_if_all_states_had_one_lifetime": 1.52}, "[10-10]": {"in_quanta_of_2e2_over_h_per_nm_of_width": 5.72, "per_area_of_the_cross_section_per_fOhm_m2": 0.678, "the_bulk's_per_fOhm_m2": 0.359, "over_the_bulk's": 1.89, "quanta_with_the_chemical_potential_shifted_by_eV": {"-0.2": 5.63, "-0.1": 5.93, "+0.1": 5.28, "+0.2": 5.17}, "conductivity_over_the_bulk's_if_all_states_had_one_lifetime": 1.53}}, "density_of_states_at_the_chemical_potential_per_eV_and_atom_of_the_conductor": 0.96, "the_bulk's_density_of_states": 0.339}}, "agreement_on_the_conductance_per_area": {"[11-20]": {"range_across_methods_as_percent_of_their_mean": 12, "it_is": "above the bulk's in every method"}, "[10-10]": {"range_across_methods_as_percent_of_their_mean": 12, "it_is": "above the bulk's in every method"}}, "inside_the_film": {"about": "In r²SCAN. The shares of the conductance along [11-20] weigh each state by its projections on the atoms' spheres, which favour d orbitals.", "layers": 3, "spacings_of_the_top_layers_in_the_bulk_and_here_A": [[2.185, 2.215], [2.185, 2.215]], "percent_of_the_conductance_by_layer_from_the_top": [["TaSi2", 40.3], ["TaSi2", 19.3], ["TaSi2", 40.3]]}, "structure_in_r²SCAN": {"repeat_A": [[4.7827, 0.0, 0.0], [2.3914, 4.142, 0.0]], "currents'_directions": {"[11-20]": [1.0, 0.0, 0.0], "[10-10]": [0.866, -0.5, 0.0]}, "atoms_A": [["Si", 3.633, 4.876, 7.431], ["Si", 5.933, 3.408, 7.431], ["Ta", 3.587, 2.071, 7.594], ["Si", 7.174, 5.432, 9.7], ["Si", 2.391, 2.852, 9.7], ["Ta", 4.783, 4.142, 9.7], ["Si", 3.633, 3.408, 11.969], ["Si", 5.933, 4.876, 11.969], ["Ta", 1.196, 2.071, 11.806]]}, "run_times": ["r²SCAN relaxation of a bulk crystal, in VASP, 2 runs (9 atoms): 101 to 241 s each on 16 vCPUs (AMD EPYC).", "r²SCAN bands of a bulk crystal, in VASP (9 atoms): 383 s on 32 vCPUs (Intel Xeon).", "PBEsol relaxation of a bulk crystal, in VASP, 2 runs (9 atoms): 39 to 92 s each on 16 vCPUs (AMD EPYC).", "PBEsol bands of a bulk crystal, in VASP (9 atoms): 187 s on 32 vCPUs (AMD EPYC).", "RPBE relaxation of a bulk crystal, in VASP, 2 runs (9 atoms): 45 to 143 s each on 16 vCPUs (AMD EPYC, Intel Xeon).", "RPBE bands of a bulk crystal, in VASP (9 atoms): 181 s on 32 vCPUs (AMD EPYC).", "PBEsol bands with spin–orbit coupling of a bulk crystal, in VASP (9 atoms): 596 s on 32 vCPUs (AMD EPYC).", "PBEsol relaxation of a film, in VASP, 2 runs (9 atoms): 206 to 579 s each on 16 vCPUs (AMD EPYC).", "r²SCAN relaxation of a film, in VASP (9 atoms): 486 s on 16 vCPUs (AMD EPYC).", "r²SCAN single point of a film, in VASP, 2 runs (9 atoms): 496 to 661 s each on 16 vCPUs (AMD EPYC, Intel Xeon).", "r²SCAN bands of a film, in VASP (9 atoms): 10,705 s on 16 vCPUs (AMD EPYC).", "r²SCAN single point of a bulk crystal, in VASP (9 atoms): 117 s on 16 vCPUs (AMD EPYC).", "PBEsol bands of a film, in VASP (9 atoms): 2,808 s on 16 vCPUs (AMD EPYC).", "PBEsol single point of a bulk crystal, in VASP (9 atoms): 55 s on 16 vCPUs (Intel Xeon).", "RPBE bands of a film, in VASP (9 atoms): 1,706 s on 16 vCPUs (AMD EPYC).", "RPBE single point of a bulk crystal, in VASP (9 atoms): 74 s on 16 vCPUs (Intel Xeon).", "PBEsol bands with spin–orbit coupling of a film, in VASP (9 atoms): 5,914 s on 16 vCPUs (AMD EPYC)."]}